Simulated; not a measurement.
{"formula": "Ag6Zn3F14", "space_group": "P3", "property": "band gap", "method": {"name": "HSE06, without phonons or spin–orbit coupling", "program": "dft", "known_error": "We have no test on such magnets, and in our tests on 44 magnetic insulators of 3d metals HSE06 missed the measured gap by 0.7 eV on average."}, "notes": ["HSE06's band edges were sought on its k-mesh, at points where the ground state's bands lie at or near their edges, and where its own levels pointed to a narrower gap. So a place that symmetry doesn't fix is usually taken from those bands, and is only rough.", "Coordinates of k are in the reciprocal axes of the conventional cell.", "The remaining notes are on the crystal's structure and ground state.", "r²SCAN can choose the wrong magnetic order, or give one to a crystal that really has none."], "caution": "The crystal's structure or ground state is in some doubt; see the notes after the results.", "values": {"band_gap_eV": 0.79, "gap_type": "direct", "valence_top_at": "near k = (0, 0, 0.36)", "conduction_bottom_at": "near k = (0, 0, 0.36)", "least_direct_gap_eV": 0.79, "sizes_of_the_largest_moments_within_atomic_spheres_μB": {"Ag": 0.22}}, "structure": {"cell": {"a": 8.191, "c": 5.276}, "sites": [["Ag", "3d", 0.028, 0.4634, 0], ["Ag", "3d", 0.3033, 0.2124, 0.4472], ["Zn", "1a", 0, 0, 0.9923], ["Zn", "1b", "1/3", "2/3", 0.543], ["Zn", "1c", "2/3", "1/3", 0.7037], ["F", "1a", 0, 0, 0.6382], ["F", "1b", "1/3", "2/3", 0.1806], ["F", "3d", 0.0836, 0.2327, 0.1765], ["F", "3d", 0.1838, 0.7577, 0.6972], ["F", "3d", 0.4378, 0.2513, 0.9289], ["F", "3d", 0.5152, 0.1071, 0.4732]], "relaxed_in": "r²SCAN", "starting_structure": "a calculated one from the Alexandria database"}, "ground_state": {"method": "r²SCAN", "program": "dft", "energy_above_hull_meV_per_atom": 74, "band_gap_eV": 0.36, "magnetic_order": "ferrimagnetic", "kind_of_order_is_decided_in_this_method": false}, "notes_on_the_results": {"notes": ["Both edges belong to the spin of the negative moments.", "The conduction bands are as low at A, to within 0.01 eV.", "The remaining notes are on the crystal's structure and ground state.", "The magnetic order is undecided, since the lowest states are too close to rank with confidence."]}, "run_times": {"this_property": ["HSE06 single point with band energies (23 atoms, 36 k-points, bands at 5 k-points, spin-polarised): 2.2 min on 16 vCPUs (AMD EPYC).", "PBEsol+U single point (23 atoms, 9 k-points, spin-polarised): 10 s on 4 vCPUs (AMD EPYC).", "HSE06 single point (23 atoms, 36 k-points, spin-polarised): 70 s on 16 vCPUs (AMD EPYC).", "Together these used 55 vCPU-minutes."]}}